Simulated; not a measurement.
{"formula": "SrMoAsO6", "space_group": "P312", "property": "relaxed structure and formation energy", "method": {"name": "r²SCAN+U (U = 2.7 eV on Mo)", "program": "dft", "known_error": "On oxides and halides with a U in our tests, it missed measured formation enthalpies by 0.03 eV per atom and volumes by 1% on average. Its competing phases and elements may have used any of our builds. Put on one zero, their energies agreed within 0.13 meV per atom in nine of ten, but about one magnetic run in fifty ended in another state."}, "notes": ["A learned potential took the relaxation's first steps, and DFT finished it. No distortion of lower symmetry was looked for, except any that an order of spins or orbitals brings, so the crystal may be unstable against one.", "The hull is built from a list of measured and predicted phases of these elements, in the same method. Most of those were relaxed by a learned potential and then loosely by DFT, which in a few left the potential's cell as it was.", "The energies of the metals with a U, and of O₂, F₂ and Cl₂, each have a shift that is fitted to measured formation enthalpies.", "The formation energy is relative to fcc Sr (ferromagnetic in r²SCAN, unlike the real metal; the moments lower that metal by about 8 meV per Sr atom), Mo's fitted energy, black As (not its usual form) and O₂'s fitted energy.", "Our list of phases has no other structure of this formula, so none was compared.", "Its gap is called direct or indirect in the zone of the magnetic cell, which is twice as large as the crystal's primitive cell and folds its bands.", "The gap in r²SCAN+U may be too narrow, but a U on Mo or W can also open a gap in a crystal that is really a metal.", "r²SCAN+U can choose the wrong magnetic order, or give one to a crystal that really has none.", "A U can give moments to a compound with one d electron that really has none, as it does the metal SrVO₃, and VO₂, whose ions really pair."], "caution": "Some of these results are doubtful; see the notes after them.", "values": {"formation_energy_eV_per_atom": -2.179, "energy_above_hull_meV_per_atom": 72, "band_gap_eV": 1.73, "gap_is_direct": false, "least_direct_gap_eV": 1.81, "density_g_per_cm3": 4.88, "volume_Å3_per_atom": 13.4, "magnetic_order": "antiferromagnetic", "kind_of_order_is_decided_in_this_method": true, "net_moment_μB_per_formula_unit": 0.0, "dimensions_of_bonding": 3, "is_polar": false, "nearest_neighbours_Å": {"As–O": 1.84, "Mo–O": 1.97, "Sr–O": 2.56}, "neighbours": {"Sr": "6 O at 2.56 Å [SrO₆ octahedron, angles 85 to 97°]", "Mo": "6 O at 1.97 Å [MoO₆ octahedron, angles 75 to 100°]", "As": "6 O at 1.84 Å [AsO₆ octahedron, angles 81 to 100°]", "O": "1 As at 1.84 Å, 1 Mo at 1.97 Å (As–O–Mo 102°) and 1 Sr at 2.56 Å"}, "shortest_distances_of_other_pairs_Å": {"Sr–Mo": 3.97}, "lowest_mixture_of_other_formulas": [{"formula": "SrAs2O6", "space_group": "P6_3/mcm", "share_of_atoms": 0.5, "formation_energy_eV_per_atom": -2.033, "structure_is_from": "the Materials Project"}, {"formula": "SrMoO4", "space_group": "I4_1/a", "share_of_atoms": 0.333, "formation_energy_eV_per_atom": -2.678, "structure_is_from": "the Materials Project"}, {"formula": "MoO2", "space_group": "P4_2/mnm", "share_of_atoms": 0.167, "formation_energy_eV_per_atom": -2.052, "structure_is_from": "the Materials Project"}], "energy_above_that_mixture_meV_per_atom": 72}, "structure": {"cell": {"a": 5.12, "c": 5.314}, "sites": [["Sr", "1a", 0, 0, 0], ["Mo", "1d", "1/3", "2/3", 0.5], ["As", "1f", "2/3", "1/3", 0.5], ["O", "6l", 0.4003, 0.0184, 0.3007]], "relaxed_in": "r²SCAN+U (U = 2.7 eV on Mo)", "before_relaxation": {"source": "a calculated one from the Alexandria database", "space_group": "P312", "cell": {"a": 5.197, "c": 5.378}, "sites": [["Sr", "1a", 0, 0, 0], ["Mo", "1d", "1/3", "2/3", 0.5], ["As", "1f", "2/3", "1/3", 0.5], ["O", "6l", 0.3984, 0.0181, 0.2994]]}}, "notes_on_the_results": {"notes": ["Through its 6 O, Sr shares corners with 6 Mo and 6 As. Through its 6 O, Mo shares edges with 3 As, and corners with 6 Sr. Through its 6 O, As shares edges with 3 Mo, and corners with 6 Sr.", "Occupations of the d shells' natural orbitals, out of 1 for each spin, with U = 2.7 eV on Mo: Mo, majority 0.95, 0.40 × 2, 0.32 × 2 and minority 0.38 × 2, 0.29 × 2, 0.18.", "The electrons with a U may settle in several states, and this is the lowest that a search found in this cell."]}, "run_times": {"relaxation_and_ground_state": ["The learned potential PET-MAD, first guess at the structure, which DFT may not use (9 atoms): 18 s on 4 vCPUs (AMD EPYC).", "r²SCAN+U single point, 13 runs: from 6 s (9 atoms, 81 k-points, light settings) to 24 s (9 atoms, 8×8×8 k-mesh, spin-polarised) on 4 vCPUs (AMD EPYC), summing to 2.8 min.", "r²SCAN+U single point, 2 runs (spin-polarised): 24 s (18 atoms, 256 k-points) and 27 s (36 atoms, 48 k-points, light settings) on 16 vCPUs (AMD EPYC).", "r²SCAN+U search for the lowest filling of the orbitals, 2 runs (spin-polarised, light settings): 10 s (18 atoms, 12 k-points) and 24 s (9 atoms, 3×3×3 k-mesh) on 4 vCPUs (AMD EPYC).", "r²SCAN+U relaxation (9 atoms, 81 k-points, spin-polarised, 5 steps): 19 s on 4 vCPUs (AMD EPYC).", "r²SCAN+U single point with band energies, 3 runs (18 atoms, 256 k-points, spin-polarised): from 27 s (bands at 12 k-points) to 40 s (bands at 78 k-points) on 16 vCPUs (AMD EPYC), summing to 98 s.", "Together these used 56 vCPU-minutes."]}}